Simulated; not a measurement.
{"formula": "Tl2B12H12", "space_group": "Fm-3", "property": "effective masses", "method": {"name": "r²SCAN without spin–orbit coupling or phonons, as the bare bands' conductivity masses, averaged over each edge's carriers at 300 K", "program": "The DFT code and BoltzTraP2 26.3.1", "known_error": "Without spin–orbit coupling, masses in compounds of Tl, Pb, Bi, Po or At can be far off, and in our tests on two lead chalcogenides were about four times the measured ones or more."}, "notes": ["The distance to the next band is the least at one k-point, among the states within 0.1 eV of the edge.", "Spin–orbit coupling on its heavy atoms can change the masses markedly.", "The remaining notes are on the crystal's structure and ground state.", "The gap in r²SCAN is typically 20 to 30% too narrow, by our tests.", "With spin–orbit coupling a gap in r²SCAN is usually too narrow, so it needn't be nearer the real one than the gap without."], "values": {"electron_mass_mₑ": 0.92, "electron_density_of_states_mass_mₑ": 2.1, "effective_density_of_conduction_states_at_300_K_per_cm3": 7.6e+19, "conduction_bottom_at": "X", "distance_to_the_next_conduction_band_eV": 0.13, "hole_mass_mₑ": 1.1, "hole_density_of_states_mass_mₑ": 1.0, "effective_density_of_valence_states_at_300_K_per_cm3": 2.6e+19, "valence_top_at": "Γ", "distance_to_the_next_valence_band_eV": 0.54}, "structure": {"cell": {"a": 10.707}, "sites": [["Tl", "8c", 0.25, 0.25, 0.25], ["B", "48h", 0, 0.0825, 0.1344], ["H", "48h", 0, 0.1399, 0.2306]], "relaxed_in": "r²SCAN", "starting_structure": "a calculated one from the Materials Project"}, "ground_state": {"method": "r²SCAN", "program": "dft", "energy_above_hull_meV_per_atom": 0, "magnetic_order": "none"}, "run_times": {"this_property": ["r²SCAN single point with band energies, 2 runs (26 atoms, 3×3×3 k-mesh): 6 s (bands at 14 k-points) and 8 s (bands at 18 k-points) on 4 vCPUs (AMD EPYC).", "r²SCAN single point with band energies, 4 runs (26 atoms, 3×3×3 k-mesh): from 8 s to 10 s (both of those: bands at 320 k-points) on 16 vCPUs (AMD EPYC), summing to 37 s.", "BoltzTraP2, band interpolation and Boltzmann transport (26 atoms, 4 bands, 302 irreducible k-points): 10 s on 4 vCPUs (AMD EPYC).", "Together these used 11 vCPU-minutes."]}}